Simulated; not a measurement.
{"formula": "ZrTiIr2As2", "space_group": "Pm", "property": "electric field gradients and quadrupole couplings", "method": {"name": "r²SCAN", "program": "dft", "known_error": "These runs use's own PAW data, which differ from the ground state's."}, "notes": ["The gradients are for atoms at rest. Vzz is the tensor's principal value of largest size. A coupling is the size of eQVzz/h, for the isotope's tabulated quadrupole moment Q (Stone, IAEA, INDC(NDS)-0833, 2021). A site's number counts its element's sites in the structure's order.", "Spin–orbit coupling is left out, which can move the gradients at and beside Ir. In our tests it moved some heavy elements' by next to nothing, and Bi's in Bi₂Se₃ by over half.", "The remaining notes are on the crystal's structure and ground state.", "With spin–orbit coupling a gap in r²SCAN is usually too narrow, so it needn't be nearer the real one than the gap without."], "caution": "Some of these results are doubtful; see the notes after them.", "structure": {"cell": {"a": 8.51, "b": 4.253, "c": 12.754, "beta": 109.44}, "sites": [["Zr", "1a", 0, 0, 0], ["Zr", "1a", 0.2512, 0, 0.4964], ["Zr", "1a", 0.5031, 0, 0.9989], ["Zr", "1b", 0.1236, 0.5, 0.7458], ["Ti", "1a", 0.7466, 0, 0.4942], ["Ti", "1b", 0.3778, 0.5, 0.2491], ["Ti", "1b", 0.6262, 0.5, 0.7442], ["Ti", "1b", 0.8749, 0.5, 0.2503], ["Ir", "1a", 0.1877, 0, 0.8737], ["Ir", "1a", 0.4425, 0, 0.369], ["Ir", "1a", 0.6862, 0, 0.8655], ["Ir", "1a", 0.93, 0, 0.3709], ["Ir", "1b", 0.0662, 0.5, 0.1317], ["Ir", "1b", 0.3231, 0.5, 0.6247], ["Ir", "1b", 0.568, 0.5, 0.13], ["Ir", "1b", 0.8035, 0.5, 0.616], ["As", "1a", 0.126, 0, 0.2507], ["As", "1a", 0.3786, 0, 0.7472], ["As", "1a", 0.6268, 0, 0.249], ["As", "1a", 0.8699, 0, 0.7421], ["As", "1b", 0.2525, 0.5, 0.0027], ["As", "1b", 0.5012, 0.5, 0.4933], ["As", "1b", 0.7513, 0.5, 0.9978], ["As", "1b", 0.9954, 0.5, 0.495]], "relaxed_in": "r²SCAN", "starting_structure": "a calculated one from the Open Quantum Materials Database"}, "values": {"sites": {"Zr1": {"Vzz_1e21_V_per_m2": -0.86, "asymmetry": 0.33, "isotope": "91Zr", "quadrupole_coupling_size_MHz": 3.67, "highest_NQR_line_MHz": 1.08}, "Zr2": {"Vzz_1e21_V_per_m2": -1.22, "asymmetry": 0.21, "isotope": "91Zr", "quadrupole_coupling_size_MHz": 5.19, "highest_NQR_line_MHz": 1.54}, "Zr3": {"Vzz_1e21_V_per_m2": -1.21, "asymmetry": 0.55, "isotope": "91Zr", "quadrupole_coupling_size_MHz": 5.14, "highest_NQR_line_MHz": 1.47}, "Zr4": {"Vzz_1e21_V_per_m2": 0.78, "asymmetry": 0.86, "isotope": "91Zr", "quadrupole_coupling_size_MHz": 3.32, "highest_NQR_line_MHz": 0.897}, "Ti1": {"Vzz_1e21_V_per_m2": 0.31, "asymmetry": 0.96, "isotope": "49Ti", "quadrupole_coupling_size_MHz": 1.87, "highest_NQR_line_MHz": 0.36}, "Ti2": {"Vzz_1e21_V_per_m2": 0.61, "asymmetry": 0.55, "isotope": "49Ti", "quadrupole_coupling_size_MHz": 3.64, "highest_NQR_line_MHz": 0.756}, "Ti3": {"Vzz_1e21_V_per_m2": 0.33, "asymmetry": 0.97, "isotope": "49Ti", "quadrupole_coupling_size_MHz": 2.0, "highest_NQR_line_MHz": 0.385}, "Ti4": {"Vzz_1e21_V_per_m2": 0.7, "asymmetry": 0.41, "isotope": "49Ti", "quadrupole_coupling_size_MHz": 4.16, "highest_NQR_line_MHz": 0.876}, "Ir1": {"Vzz_1e21_V_per_m2": -1.17, "asymmetry": 0.63, "Vzz_axis": "along its bonds to As and Zr", "isotope": "191Ir", "quadrupole_coupling_size_MHz": 23.2, "highest_NQR_line_MHz": 12.3}, "Ir2": {"Vzz_1e21_V_per_m2": -6.89, "asymmetry": 0.04, "Vzz_axis": "along its bonds to As and Zr", "isotope": "191Ir", "quadrupole_coupling_size_MHz": 136, "highest_NQR_line_MHz": 68.0}, "Ir3": {"Vzz_1e21_V_per_m2": -10.1, "asymmetry": 0.77, "Vzz_axis": "along a", "isotope": "191Ir", "quadrupole_coupling_size_MHz": 199, "highest_NQR_line_MHz": 109}, "Ir4": {"Vzz_1e21_V_per_m2": -6.99, "asymmetry": 0.07, "Vzz_axis": "along its bonds to As and Zr", "isotope": "191Ir", "quadrupole_coupling_size_MHz": 138, "highest_NQR_line_MHz": 69.0}, "Ir5": {"Vzz_1e21_V_per_m2": -9.53, "asymmetry": 0.84, "Vzz_axis": "along b", "isotope": "191Ir", "quadrupole_coupling_size_MHz": 188, "highest_NQR_line_MHz": 105}, "Ir6": {"Vzz_1e21_V_per_m2": 10.7, "asymmetry": 0.19, "Vzz_axis": "along its bonds to As and Ti", "isotope": "191Ir", "quadrupole_coupling_size_MHz": 211, "highest_NQR_line_MHz": 106}, "Ir7": {"Vzz_1e21_V_per_m2": -9.72, "asymmetry": 0.8, "Vzz_axis": "along b", "isotope": "191Ir", "quadrupole_coupling_size_MHz": 192, "highest_NQR_line_MHz": 106}, "Ir8": {"Vzz_1e21_V_per_m2": -6.39, "asymmetry": 0.08, "Vzz_axis": "along its bonds to As and Zr", "isotope": "191Ir", "quadrupole_coupling_size_MHz": 126, "highest_NQR_line_MHz": 63.1}, "As1": {"Vzz_1e21_V_per_m2": -3.94, "asymmetry": 0.52, "isotope": "75As", "quadrupole_coupling_size_MHz": 29.6, "highest_NQR_line_MHz": 15.5}, "As2": {"Vzz_1e21_V_per_m2": -2.62, "asymmetry": 0.42, "isotope": "75As", "quadrupole_coupling_size_MHz": 19.7, "highest_NQR_line_MHz": 10.1}, "As3": {"Vzz_1e21_V_per_m2": 1.89, "asymmetry": 0.99, "isotope": "75As", "quadrupole_coupling_size_MHz": 14.2, "highest_NQR_line_MHz": 8.16}, "As4": {"Vzz_1e21_V_per_m2": 2.28, "asymmetry": 0.5, "isotope": "75As", "quadrupole_coupling_size_MHz": 17.2, "highest_NQR_line_MHz": 8.93}, "As5": {"Vzz_1e21_V_per_m2": 1.93, "asymmetry": 0.21, "isotope": "75As", "quadrupole_coupling_size_MHz": 14.5, "highest_NQR_line_MHz": 7.32}, "As6": {"Vzz_1e21_V_per_m2": -2.18, "asymmetry": 0.93, "isotope": "75As", "quadrupole_coupling_size_MHz": 16.4, "highest_NQR_line_MHz": 9.3}, "As7": {"Vzz_1e21_V_per_m2": 4.34, "asymmetry": 0.02, "isotope": "75As", "quadrupole_coupling_size_MHz": 32.6, "highest_NQR_line_MHz": 16.3}, "As8": {"Vzz_1e21_V_per_m2": 2.6, "asymmetry": 0.38, "isotope": "75As", "quadrupole_coupling_size_MHz": 19.6, "highest_NQR_line_MHz": 10.0}}}, "ground_state": {"method": "r²SCAN", "program": "dft", "energy_above_hull_meV_per_atom": 11, "magnetic_order": "none"}, "notes_on_the_results": {"notes": ["By Löwdin's projections in the DFT code, Ir3's d orbitals hold 8.10 electrons, and dxy + dx²−y² − (dxz + dyz)/2 − dz² is −0.02, with z along the axis of Vzz; Ir6's d orbitals hold 8.08 electrons, and dxy + dx²−y² − (dxz + dyz)/2 − dz² is +0.01, with z along the axis of Vzz; Ir7's d orbitals hold 8.08 electrons, and dxy + dx²−y² − (dxz + dyz)/2 − dz² is −0.01, with z along the axis of Vzz. These counts move charge from anions to cations, so they compare only between sites with like neighbours, and to about 0.03 electron. A positive imbalance makes Vzz more positive, but uneven p orbitals, which aren't counted, often outweigh it.", "The gradient at Ir1, Ir2, Ir3, Ir4, Ir5, Ir6, Ir7 and Ir8 is less sure than the known error says.", "Where the asymmetry is near 1, Vzz's sign and axis say little.", "The remaining notes are on the crystal's structure and ground state.", "The ground state's band edges weren't searched for again with spin–orbit coupling, so its gap with that may be too wide.", "At its size, the gap in r²SCAN is typically 20 to 40% too narrow, by our tests, and can be under half the real one."]}, "run_times": {"this_property": ["r²SCAN single point with electric field gradients (24 atoms, 100 k-points): 1.9 min on 4 vCPUs (Intel Xeon).", "r²SCAN single point (24 atoms, 100 k-points): 48 s on 16 vCPUs (AMD EPYC).", "Together these used 20 vCPU-minutes."]}}